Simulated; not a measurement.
{"formula": "CrRh4CuGa2", "space_group": "P4/mmm", "property": "electric field gradients and quadrupole couplings", "method": {"name": "r²SCAN", "program": "dft", "known_error": "In our tests on 74 crystals, none a known magnet or with a U, 83 quadrupole couplings lay typically 10% from the measured ones, but small ones can be far off, and in four salts with nearly degenerate d orbitals Fe's Mössbauer splittings were mostly 1.6 to 3 times too large."}, "notes": ["The gradients are for atoms at rest. Vzz is the tensor's principal value of largest size. A coupling is the size of eQVzz/h, for the isotope's tabulated quadrupole moment Q (Stone, IAEA, INDC(NDS)-0833, 2021). A site's number counts its element's sites in the structure's order.", "The remaining notes are on the crystal's structure and ground state.", "r²SCAN can give a metal moments that are too large, or that the real one lacks, and can choose the wrong order."], "caution": "Some of these results are doubtful; see the notes after them.", "structure": {"cell": {"a": 4.205, "c": 6.003}, "sites": [["Cr", "1a", 0, 0, 0], ["Rh", "4i", 0, 0.5, 0.2491], ["Cu", "1d", 0.5, 0.5, 0.5], ["Ga", "1b", 0, 0, 0.5], ["Ga", "1c", 0.5, 0.5, 0]], "relaxed_in": "r²SCAN", "starting_structure": "a calculated one from the Open Quantum Materials Database"}, "values": {"sites": {"Cr": {"Vzz_1e21_V_per_m2": 0.15, "asymmetry": 0.59, "isotope": "53Cr", "quadrupole_coupling_size_MHz": 0.539, "highest_NQR_line_MHz": 0.284}, "Rh": {"Vzz_1e21_V_per_m2": 3.43, "asymmetry": 0.96}, "Cu": {"Vzz_1e21_V_per_m2": 0.17, "asymmetry": 0.12, "Vzz_axis": "along c", "isotope": "63Cu", "quadrupole_coupling_size_MHz": 0.91, "highest_NQR_line_MHz": 0.456}, "Ga1": {"Vzz_1e21_V_per_m2": -0.64, "asymmetry": 0.22, "isotope": "69Ga", "quadrupole_coupling_size_MHz": 2.66, "highest_NQR_line_MHz": 1.34}, "Ga2": {"Vzz_1e21_V_per_m2": 0.55, "asymmetry": 0.03, "isotope": "69Ga", "quadrupole_coupling_size_MHz": 2.27, "highest_NQR_line_MHz": 1.13}}}, "ground_state": {"method": "r²SCAN", "program": "dft", "energy_above_hull_meV_per_atom": 0, "magnetic_order": "antiferromagnetic"}, "notes_on_the_results": {"notes": ["At Cu, a coarser mesh of k-points changes the gradient by 10%.", "By Löwdin's projections, Cu's d orbitals hold 9.72 electrons, and dxy + dx²−y² − (dxz + dyz)/2 − dz² is +0.01, with z along the axis of Vzz. These counts move charge from anions to cations, so they compare only between sites with like neighbours, and to about 0.03 electron. A positive imbalance makes Vzz more positive, but uneven p orbitals, which aren't counted, often outweigh it.", "At Cr, Rh, Ga1 and Ga2, a coarser mesh of k-points may change the gradient by up to a quarter, or by 0.04 × 10²¹ V/m² where it is small.", "The gradients are those of the magnetic state, whose order, uneven filling of the orbitals or slight distortion can give a site a gradient or an asymmetry that the structure's symmetry forbids. Where it makes a site's atoms differ, the largest is given. Vzz runs from −3.21 to +3.43 at Rh. An NQR line leaves out the hyperfine field of that order, which would split it.", "Where the asymmetry is near 1, Vzz's sign and axis say little."]}, "run_times": {"this_property": ["r²SCAN single point with electric field gradients, 2 runs (16 atoms, spin-polarised): 36 s (400 k-points) and 53 s (880 k-points) on 16 vCPUs (AMD EPYC).", "r²SCAN single point (16 atoms, 400 k-points, spin-polarised): 38 s on 16 vCPUs (AMD EPYC).", "Together these used 34 vCPU-minutes."]}}